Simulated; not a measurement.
{"formula": "CuNbO3F", "space_group": "P-1", "property": "surface energy and band edges", "of": {"face": "(0 0 1)", "termination": "O, with O at 0.20 Å and Cu at 0.48 Å beneath it as cut"}, "method": {"name": "r²SCAN on a slab, with HSE06 for the band edges that are marked so", "program": "dft", "known_error": "Magnets with a gap are untested, and on ten faces of other crystals ionisation energies were on average 0.8 eV too low in r²SCAN and 0.4 eV off in HSE06, and up to 1.7 and 1.1 too low."}, "notes": ["The slab was started in the crystal's magnetic order, and no other was tried at the face.", "The band edges are the crystal's own, and leave out the face's states in the gap.", "The moments are sizes, for each element's outermost atoms, however deep those lie. Each is within a sphere whose radius is about 0.4 of its atom's shortest bond, so a change in that bond at the face changes the value by that alone.", "The cut breaks 8.1 Cu–O (1.92 Å) and 8.1 Nb–O (2.32 Å) bonds per nm², for the two new faces together.", "The slab's atoms weren't shaken in DFT, so any distortion that orders the orbitals at the face may have been missed. In our tests with a U on six faces whose ions have a choice of orbitals, shaking lowered two surface energies, by 12 and 23%.", "The slab is bare and stoichiometric. A learned potential (PET-OMat) chose its cut and starting positions, from which r²SCAN relaxed it, with its middle held. A reconstruction may have been missed.", "The remaining notes are on the crystal's structure and ground state.", "r²SCAN can choose the wrong magnetic order, or give one to a crystal that really has none."], "caution": "Some of these results are doubtful; see the notes after them.", "structure": {"cell": {"a": 3.779, "b": 6.62, "c": 6.593, "alpha": 66.76, "beta": 86.75, "gamma": 81.34}, "sites": [["Cu", "2i", 0.2136, 0.3552, 0.1914], ["Nb", "2i", 0.2352, 0.1641, 0.7798], ["O", "2i", 0.1759, 0.3955, 0.8878], ["O", "2i", 0.2217, 0.3079, 0.4892], ["O", "2i", 0.2516, 0.9179, 0.1458], ["F", "2i", 0.3331, 0.85, 0.7588]], "relaxed_in": "r²SCAN", "starting_structure": "a measured one from the Crystallography Open Database", "slab": {"atoms": 144, "thickness_A": 18.2, "surface_cell": {"a": 7.56, "b": 13.21, "gamma": 82.2}}}, "values": {"surface_energy_J_per_m2": 0.9, "ionisation_energy_eV": 6.66, "electron_affinity_eV": 4.91, "ionisation_energy_hse06_eV": 7.8, "electron_affinity_hse06_eV": 3.78, "gap_at_face_eV": 0.75, "filled_surface_states_above_valence_top_eV": 0.39, "empty_surface_states_below_conduction_bottom_eV": 0.61, "tensile_surface_stress_averaged_over_directions_N_per_m": 1.4, "outer_atoms_move_out_from_slab_middle_A": {"O": {"least": -0.22, "greatest": 0.04}}, "moment_within_spheres_of_topmost_atoms_μB": {"Cu": 0.66}, "their_moment_within_spheres_in_the_crystal_μB": {"Cu": 0.69}}, "ground_state": {"method": "r²SCAN", "program": "dft", "energy_above_hull_meV_per_atom": 27, "magnetic_order": "antiferromagnetic"}, "notes_on_the_results": {"notes": ["Relaxing forms new Cu–O bonds of 1.92 Å in place of severed ones, and doubles the face's cell.", "It moves Cu atoms by up to 1.3 Å, so the values are of a face that has rearranged, and may no longer end as it was cut.", "Another cut of this face gives 0.93 J/m².", "The remaining notes are on the crystal's structure and ground state.", "Without a U, the gap in r²SCAN of a compound with moments on an open d shell can be several times too narrow."]}, "run_times": {"this_property": ["The learned potential PET-OMat, first guess at the structure, which DFT may not use (24 atoms): 11 s on 4 vCPUs (AMD EPYC).", "The learned potential PET-OMat, screening and relaxations of candidate slabs, 4 runs: from 3.1 min (at most 96 atoms, 1 face) to 9.3 min (at most 96 atoms, 12 faces) on 16 vCPUs (AMD EPYC), summing to 23 min.", "r²SCAN relaxation in a fixed cell, 3 runs (spin-polarised, cell with vacuum): from 33 s (48 atoms, 10 k-points, 5 steps) to 66 s (72 atoms, 6 k-points, 7 steps) on 16 vCPUs (AMD EPYC), summing to 2.4 min.", "r²SCAN single point, 5 runs (spin-polarised): from 17 s (24 atoms, 42 k-points) to 4.2 min (72 atoms, 6 k-points, cell with vacuum) on 4 vCPUs, summing to 6.5 min.", "r²SCAN single point (48 atoms, 12 k-points, spin-polarised, cell with vacuum): 39 s on 16 vCPUs (AMD EPYC).", "r²SCAN relaxation in a fixed cell, 5 runs (spin-polarised, cell with vacuum): from 90 s (72 atoms, 10 k-points, 6 steps) to 8.4 min (144 atoms, 6 k-points, 9 steps) on 16 vCPUs (AMD EPYC), summing to 18 min.", "r²SCAN single point, 10 runs (spin-polarised): from 19 s (48 atoms, 4 k-points, cell with vacuum) to 6.1 min (144 atoms, 12 k-points, cell with vacuum) on 16 vCPUs (AMD EPYC), summing to 16 min.", "r²SCAN single point with band energies, 5 runs (spin-polarised): from 10 s (24 atoms, 24 k-points, bands at 1 k-point) to 12 min (144 atoms, 12 k-points, bands at 17 k-points, cell with vacuum) on 16 vCPUs (AMD EPYC), summing to 21 min.", "HSE06 single point with band energies (24 atoms, 24 k-points, bands at 3 k-points, spin-polarised): 52 s on 16 vCPUs (AMD EPYC).", "HSE06 single point, 4 runs (spin-polarised, cell with vacuum): from 97 s (48 atoms, 4 k-points) to 21 min (96 atoms, 6 k-points) on 16 vCPUs (AMD EPYC), summing to 30 min.", "Together these used 30 vCPU-hours.", "These runs were for 4 cuts of its faces together."]}}